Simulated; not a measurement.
{"formula": "Al2Se3", "space_group": "Cc", "property": "infrared spectrum", "method": {"name": "r²SCAN+rVV10, from the harmonic vibrations at Γ and the Born charges, with the response to a field in r²SCAN", "program": "dft", "known_error": "In our tests of r²SCAN on 200 measured infrared and Raman lines of 41 crystals, half of the frequencies were within 1.6% and nine in ten within 7%, soft ones worst, but no intensity was compared with a measurement."}, "notes": ["By symmetry, the optical modes are 13A′ + 14A″, seen in both Raman and infrared spectra.", "Only a few kinds of bond are examined in naming a mode's motion, so it may also stretch others.", "The lines are at their harmonic, transverse frequencies. Stability away from Γ wasn't calculated. Intensities are areas, averaged over directions and for a mole of the formula as it's written. A relative one has the largest as 100. Brackets give the direction of the field that is absorbed. Only the main shares of the kinetic energy are given.", "The remaining notes are on the crystal's structure and ground state.", "A crystal with this formula and space group has been made, but this one began from another, predicted structure, and needn't have the same arrangement of atoms.", "The gap in r²SCAN+rVV10 is typically 20 to 30% too narrow, by our tests."], "caution": "Some of these results are doubtful; see the notes after them.", "values": {"infrared_active_lines": 27, "strongest_line_cm-1": 309, "its_intensity_km_per_mol": 371, "total_intensity_km_per_mol": 1747, "highest_polar_longitudinal_frequency_cm-1": 441, "lines": [{"frequency_cm-1": 65, "symmetry": "A″ (∥ b)", "relative_intensity": 0, "raman_active": true, "kinetic_energy": "Se 85%, Al 15%"}, {"frequency_cm-1": 66, "symmetry": "A′ (⊥ b)", "relative_intensity": 1, "raman_active": true, "kinetic_energy": "Se 88%"}, {"frequency_cm-1": 75, "symmetry": "A″ (∥ b)", "relative_intensity": 0, "raman_active": true, "kinetic_energy": "Se 91%"}, {"frequency_cm-1": 90, "symmetry": "A′ (⊥ b)", "relative_intensity": 2, "raman_active": true, "kinetic_energy": "Se 87%"}, {"frequency_cm-1": 107, "symmetry": "A′ (⊥ b)", "relative_intensity": 1, "raman_active": true, "kinetic_energy": "Se 79%, Al 21%"}, {"frequency_cm-1": 107, "symmetry": "A″ (∥ b)", "relative_intensity": 0, "raman_active": true, "kinetic_energy": "Se 89%"}, {"frequency_cm-1": 113, "symmetry": "A″ (∥ b)", "relative_intensity": 0, "raman_active": true, "kinetic_energy": "Se 93%"}, {"frequency_cm-1": 119, "symmetry": "A′ (⊥ b)", "relative_intensity": 0, "raman_active": true, "kinetic_energy": "Se 87%"}, {"frequency_cm-1": 139, "symmetry": "A″ (∥ b)", "relative_intensity": 2, "raman_active": true, "kinetic_energy": "Se 81%, Al 19%"}, {"frequency_cm-1": 140, "symmetry": "A′ (⊥ b)", "relative_intensity": 0, "raman_active": true, "kinetic_energy": "Se 83%, Al 17%"}, {"frequency_cm-1": 144, "symmetry": "A″ (∥ b)", "relative_intensity": 0, "raman_active": true, "kinetic_energy": "Se 80%, Al 20%"}, {"frequency_cm-1": 158, "symmetry": "A′ (⊥ b)", "relative_intensity": 1, "raman_active": true, "kinetic_energy": "Se 92%"}, {"frequency_cm-1": 201, "symmetry": "A″ (∥ b)", "relative_intensity": 0, "raman_active": true, "kinetic_energy": "Se 99%"}, {"frequency_cm-1": 206, "symmetry": "A″ (∥ b)", "relative_intensity": 0, "raman_active": true, "kinetic_energy": "Se 98%"}, {"frequency_cm-1": 207, "symmetry": "A′ (⊥ b)", "relative_intensity": 0, "raman_active": true, "kinetic_energy": "Se 98%"}, {"frequency_cm-1": 301, "symmetry": "A′ (⊥ b)", "relative_intensity": 54, "raman_active": true, "kinetic_energy": "Al 74%, Se 26%", "motion": "stretches Al–Se"}, {"frequency_cm-1": 305, "symmetry": "A″ (∥ b)", "relative_intensity": 0, "raman_active": true, "kinetic_energy": "Al 74%, Se 26%", "motion": "stretches Al–Se"}, {"frequency_cm-1": 309, "symmetry": "A′ (⊥ b)", "relative_intensity": 100, "raman_active": true, "kinetic_energy": "Al 75%, Se 25%", "motion": "stretches Al–Se"}, {"frequency_cm-1": 316, "symmetry": "A″ (∥ b)", "relative_intensity": 60, "raman_active": true, "kinetic_energy": "Al 77%, Se 23%", "motion": "stretches Al–Se"}, {"frequency_cm-1": 317, "symmetry": "A′ (⊥ b)", "relative_intensity": 41, "raman_active": true, "kinetic_energy": "Al 76%, Se 24%", "motion": "stretches Al–Se"}, {"frequency_cm-1": 342, "symmetry": "A″ (∥ b)", "relative_intensity": 43, "raman_active": true, "kinetic_energy": "Al 87%", "motion": "stretches Al–Se"}, {"frequency_cm-1": 353, "symmetry": "A′ (⊥ b)", "relative_intensity": 5, "raman_active": true, "kinetic_energy": "Al 87%", "motion": "stretches Al–Se"}, {"frequency_cm-1": 366, "symmetry": "A″ (∥ b)", "relative_intensity": 4, "raman_active": true, "kinetic_energy": "Al 95%", "motion": "stretches Al–Se"}, {"frequency_cm-1": 390, "symmetry": "A″ (∥ b)", "relative_intensity": 38, "raman_active": true, "kinetic_energy": "Al 80%, Se 20%", "motion": "stretches Al–Se"}, {"frequency_cm-1": 392, "symmetry": "A′ (⊥ b)", "relative_intensity": 86, "raman_active": true, "kinetic_energy": "Al 80%, Se 20%", "motion": "stretches Al–Se"}, {"frequency_cm-1": 413, "symmetry": "A″ (∥ b)", "relative_intensity": 4, "raman_active": true, "kinetic_energy": "Al 85%, Se 15%", "motion": "stretches Al–Se"}, {"frequency_cm-1": 423, "symmetry": "A′ (⊥ b)", "relative_intensity": 25, "raman_active": true, "kinetic_energy": "Al 86%", "motion": "stretches Al–Se"}]}, "structure": {"cell": {"a": 6.68, "b": 11.725, "c": 6.656, "beta": 108.64}, "sites": [["Al", "4a", 0, 0.0847, 0], ["Al", "4a", 0.0314, 0.2525, 0.5026], ["Se", "4a", 0.1352, 0.4152, 0.3644], ["Se", "4a", 0.1457, 0.2542, 0.8877], ["Se", "4a", 0.1586, 0.0792, 0.3837]], "relaxed_in": "r²SCAN+rVV10", "starting_structure": "a calculated one from the Alexandria database"}, "ground_state": {"method": "r²SCAN+rVV10", "program": "dft", "energy_above_hull_meV_per_atom": 5, "magnetic_order": "none"}, "notes_on_the_results": {"notes": ["The second strongest line, at 392 cm⁻¹, is 86% as strong as the strongest, so a small error could make them change places.", "The Born charges, as means over directions and each element's atoms, are 2.50 for Al and −1.67 for Se. A line's dipole needn't follow from the mean Born charges, since their principal values run from −2.44 to −0.82 for Se.", "The remaining notes are on the crystal's structure and ground state.", "The crystal lies 5 meV per atom above another structure of this formula, one built by analogy with a form of GaCrSe₃, in space group Pnma."]}, "run_times": {"this_property": ["r²SCAN+rVV10 finite-difference Γ-point phonons with their ground state (10 atoms, 4×4×4 k-mesh): 3.7 min on 16 vCPUs (Intel Xeon).", "r²SCAN DFPT permittivity and Born charges with their ground state (10 atoms, 4×4×4 k-mesh, further k-points of its own for the field's response): 52 s on 16 vCPUs (Intel Xeon).", "Together these used 74 vCPU-minutes."]}}